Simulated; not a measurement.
{"formula": "Li2YScPd2Sn2", "space_group": "P-4m2", "property": "refractive index and optical absorption", "method": {"name": "r²SCAN by independent particles, moved to HSE06's gap, without excitons, local fields, phonons or spin–orbit coupling", "program": "dft", "known_error": "In our tests on 54 crystals with direct gaps over 1.2 eV, it missed the refractive index measured below the gap by 3% on average, while Abbe numbers were about a quarter too high, and absorption near the edge was often only half the measured."}, "notes": ["The onsets share the error of HSE06's gap. In our tests on nine compounds of Pd, Pt or Ir without moments, none an oxide, fluoride or chloride, HSE06 missed the measured gap by 0.3 eV on average, either way.", "The remaining notes are on the crystal's structure and ground state.", "In an intermetallic compound, boride, carbide or silicide of a transition metal, the gap in r²SCAN can be too wide as well as too narrow."], "structure": {"cell": {"a": 4.67, "c": 6.621}, "sites": [["Li", "2g", 0, 0.5, 0.2647], ["Y", "1a", 0, 0, 0], ["Sc", "1c", 0.5, 0.5, 0.5], ["Pd", "2g", 0, 0.5, 0.7363], ["Sn", "1b", 0.5, 0.5, 0], ["Sn", "1d", 0, 0, 0.5]], "relaxed_in": "r²SCAN", "starting_structure": "a calculated one from the Open Quantum Materials Database"}, "values": {"refractive_index_at_long_wavelengths": 4.44, "electronic_permittivity": 19.7, "refractive_index_at_589_nm": 4.68, "refractive_index_at_589_nm_by_polarisation": {"across c": 4.69, "along c": 4.67}, "birefringence_at_long_wavelengths": 0.014, "birefringence_at_589_nm": 0.017, "abbe_number": null, "onset_of_direct_absorption_at_1_per_μm_eV": 1.01, "onset_above_band_gap_eV": 0.63, "onset_of_direct_absorption_at_10_per_μm_eV": 1.12, "direct_absorption_at_589_nm_per_μm": 39, "efficiency_of_an_ideal_solar_cell_0.5_μm_thick_by_direct_absorption_percent": 6.7}, "ground_state": {"method": "r²SCAN", "program": "dft", "energy_above_hull_meV_per_atom": 6, "magnetic_order": "none"}, "notes_on_the_results": {"notes": ["Every transition is moved up by 0.11 eV, which makes the least direct gap 0.63 eV, as in HSE06. The band gap in HSE06 is 0.38 eV, and without phonons nothing is absorbed between the two.", "The transition across r²SCAN's least direct gap, at Γ, is weak: its Kane energy 2|p|²/m is 0.18 eV, as a mean over polarisations (0.27 across c and 0.00 along c). That is summed over the 3 transitions within about 0.03 eV of the lowest. The first transition at that point whose mean Kane energy is 1 eV or more lies 1.53 eV higher.", "Direct absorption that is under 1 per μm, but can still matter in a thick piece, begins at the least direct gap of 0.63 eV.", "Some polarisation reaches 1 per μm at 0.85 eV, and at 1.04 eV all of them do, a spread of 0.20 eV. By axis, it is first reached at 0.85 eV across c and 1.04 eV along c.", "Up to 8 eV, the mean ε₂, smoothed by 0.1 eV, has peaks of 16 at 1.3 eV, 23 at 2.4 eV and 16 at 3.7 eV.", "Light of 589 nm lies above the direct gap, so the index there is the real part of a complex one, which we haven't tested and which can change fast with the wavelength. The mean index doesn't rise from 656 nm to 486, where it is 4.45 and 3.75, so it has no Abbe number.", "Sunlight (AM1.5G) offers 67.2 mA/cm² above the band gap of 0.38 eV, of which a film 500 nm thick on a mirror, with no reflection at its front, absorbs 54.7 by direct transitions. With only the radiative loss of a perfect absorber with that gap, a film's efficiency would be 6.7%."]}, "run_times": {"this_property": ["HSE06 single point with band energies (8 atoms, 108 k-points, bands at 5 k-points): 28 s on 16 vCPUs (Intel Xeon).", "r²SCAN single point with independent-particle optics (8 atoms, 216 k-points, 96 bands, k·p interpolation between the k-points): 67 s on 4 vCPUs (Intel Xeon).", "r²SCAN single point with independent-particle optics (8 atoms, 216 k-points, 1 k-point for the optics, 32 empty bands): 24 s on 4 vCPUs (Intel Xeon).", "Together these used 14 vCPU-minutes."]}}